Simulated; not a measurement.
{"formula": "Zn2InGa2", "space_group": "P4/mbm", "property": "plasma frequency and Fermi velocity", "method": {"name": "r²SCAN", "program": "The DFT code and BoltzTraP2 26.3.1", "known_error": "In our tests on 28 metals, its plasma frequencies missed the measured ones by 13% in the median and were mostly too high, most of all in the magnets Fe and FeSn, at 1.7 and 2.6 times the measured."}, "notes": ["BoltzTraP2 interpolated the bands from 4901 irreducible k-points. The sums over the Fermi surface are at 300 K, without spin–orbit coupling. The plasma frequency is Drude's, unscreened. All electrons are taken to have one mean free path λ, which isn't calculated. Correlations that make electrons heavier are left out."], "caution": "The crystal's structure or ground state is in some doubt; see the notes after the results.", "values": {"plasma_frequency_eV": 9.97, "rms_fermi_velocity_1e5_m_per_s": 13.6, "resistivity_times_mean_free_path_1e-16_ohm_m2": 6.97, "lowest_plasma_frequency_eV": 9.53, "highest_plasma_frequency_eV": 10.81, "resistivity_times_mean_free_path_along_best_axis_1e-16_ohm_m2": 6.14, "resistivity_times_mean_free_path_along_worst_axis_1e-16_ohm_m2": 7.48}, "structure": {"cell": {"a": 7.762, "c": 3.06}, "sites": [["Zn", "4g", 0.1212, 0.6212, 0], ["In", "2a", 0, 0, 0], ["Ga", "4h", 0.3236, 0.8236, 0.5]], "relaxed_in": "r²SCAN", "starting_structure": "a calculated one from the Alexandria database"}, "ground_state": {"method": "r²SCAN", "program": "dft", "energy_above_hull_meV_per_atom": 134, "magnetic_order": "none"}, "notes_on_the_results": {"notes": ["The plasma frequency is 9.53 eV in the ab plane and 10.81 along c, with a root mean square of 9.97. On their own k-mesh, these sums have 0.38 states per eV and atom at the Fermi level.", "The resistivity times λ is 7.48 × 10⁻¹⁶ Ω m² in the ab plane and 6.14 along c, with a harmonic mean of 6.97.", "The remaining notes are on the crystal's structure and ground state.", "Started from a learned potential's guess instead, DFT relaxes the crystal into another form, with space group P4/mbm and 18.60 Å³ per atom, which is 6 meV per atom lower, and which the energy above the hull doesn't count."]}, "run_times": {"this_property": ["r²SCAN single point with band energies (10 atoms, 252 k-points, bands at 54 k-points): 23 s on 4 vCPUs (Intel Xeon).", "r²SCAN single point with band energies, 12 runs (10 atoms, 252 k-points): from 12 s (bands at 288 k-points) to 58 s (bands at 1,634 k-points) on 16 vCPUs (Intel Xeon), summing to 5.8 min.", "BoltzTraP2, band interpolation and Boltzmann transport, 5 runs (10 atoms, 8 bands): from 16 s (288 irreducible k-points) to 50 s (1,881 irreducible k-points) on 4 vCPUs (AMD EPYC), summing to 2.1 min.", "BoltzTraP2, band interpolation and Boltzmann transport (10 atoms, 8 bands, 4,901 irreducible k-points): 2.0 min on 32 vCPUs (AMD EPYC).", "Together these used 2.8 vCPU-hours."]}}